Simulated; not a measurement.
{"formula": "VMoTe4", "space_group": "Cm", "property": "band gap", "method": {"name": "HSE06, without phonons or spin–orbit coupling", "program": "dft", "known_error": "In our tests HSE06 left no gap in two magnets that are measured to have one of about 1 eV or more."}, "notes": ["The calculation keeps the crystal's symmetry, so it could miss a gap that needs orbitals or charges to order, or atoms to pair.", "Spin–orbit coupling, which is left out, can open a gap in a partly filled 4d or 5d shell.", "An atomic sphere holds only a third to three quarters of a 4d or 5d ion's spin.", "The remaining notes are on the crystal's structure and ground state.", "r²SCAN+rVV10 can give a metal moments that are too large, or that the real one lacks, and can choose the wrong order."], "caution": "The crystal's structure or ground state is in some doubt; see the notes after the results.", "values": {"band_gap_eV": 0.0, "sizes_of_the_largest_moments_within_atomic_spheres_μB": {"V": 1.35, "Mo": 0.57, "Te": 0.1}}, "structure": {"cell": {"a": 14.279, "b": 3.498, "c": 6.411, "beta": 110.91}, "sites": [["V", "2a", 0, 0, 0], ["Mo", "2a", 0.4864, 0, 0.6254], ["Te", "2a", 0.0963, 0, 0.465], ["Te", "2a", 0.3925, 0, 0.1564], ["Te", "2a", 0.6424, 0, 0.0126], ["Te", "2a", 0.8423, 0, 0.6199]], "relaxed_in": "r²SCAN+rVV10", "starting_structure": "a calculated one from the Alexandria database"}, "ground_state": {"method": "r²SCAN+rVV10", "program": "dft", "energy_above_hull_meV_per_atom": 93, "band_gap_eV": 0.0, "band_gap_with_spin_orbit_eV": 0.0, "magnetic_order": "antiferromagnetic"}, "notes_on_the_results": {"notes": ["The remaining notes are on the crystal's structure and ground state.", "Another structure of this formula, one from OQMD in space group P-6m2, lies 23 meV per atom below the crystal."]}, "run_times": {"this_property": ["HSE06 single point with band energies (12 atoms, 54 k-points, bands at 7 k-points, spin-polarised): 1.8 min on 16 vCPUs (AMD EPYC).", "PBEsol+U single point, 6 runs (12 atoms, 12 k-points, spin-polarised): 9 to 16 s each on 4 vCPUs (AMD EPYC), summing to 76 s.", "PBEsol+U search for the lowest filling of the orbitals (12 atoms, 12 k-points, spin-polarised, light settings): 79 s on 4 vCPUs (AMD EPYC).", "HSE06 single point (12 atoms, 54 k-points, spin-polarised): 64 s on 16 vCPUs (AMD EPYC).", "Together these used 56 vCPU-minutes."]}}